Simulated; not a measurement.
{"formula": "KVO2F2", "space_group": "P2_1/m", "property": "relaxed structure and formation energy", "method": {"name": "r²SCAN", "program": "dft", "known_error": "On oxides and halides in our tests, it missed measured formation enthalpies by 0.07 eV per atom and volumes by 1% on average. Its competing phases and elements may have used any of our builds. Put on one zero, their energies agreed within 0.13 meV per atom in nine of ten, but about one magnetic run in fifty ended in another state."}, "notes": ["A learned potential took the relaxation's first steps, and DFT finished it. No distortion of lower symmetry was looked for, except any that an order of spins or orbitals brings, so the crystal may be unstable against one.", "The hull is built from a list of measured and predicted phases of these elements, in the same method. Most of those were relaxed by a learned potential and then loosely by DFT, which in a few left the potential's cell as it was.", "In our tests the cohesive energies of 22 transition metals missed by 0.4 eV per atom on average, and a compound carries its elements' errors in proportion.", "A label such as O1 counts that element's sites, in the structure's order.", "The formation energy is relative to bcc K, bcc V, O₂ molecules and F₂ molecules.", "In our tests on thirteen oxides of pentavalent V, the gap in r²SCAN was from 13% narrower than the measured one to 30% wider, and more often wider."], "structure": {"cell": {"a": 6.717, "b": 3.549, "c": 7.78, "beta": 106.15}, "sites": [["K", "2e", 0.1102, 0.25, 0.2573], ["V", "2e", 0.3683, 0.25, 0.8183], ["O", "2e", 0.207, 0.25, 0.6238], ["O", "2e", 0.5895, 0.25, 0.1207], ["F", "2e", 0.1591, 0.25, 0.9365], ["F", "2e", 0.6107, 0.25, 0.7512]], "relaxed_in": "r²SCAN", "before_relaxation": {"source": "a calculated one, made by putting other elements into a structure from the Materials Project or the Crystallography Open Database and relaxing it with the learned potential PET-OMat", "space_group": "P2_1/m", "cell": {"a": 6.995, "b": 3.632, "c": 8.016, "beta": 110.95}, "sites": [["K", "2e", 0.1325, 0.25, 0.2551], ["V", "2e", 0.3646, 0.25, 0.8192], ["O", "2e", 0.2008, 0.25, 0.6143], ["O", "2e", 0.591, 0.25, 0.1192], ["F", "2e", 0.1543, 0.25, 0.921], ["F", "2e", 0.6016, 0.25, 0.7583]]}}, "values": {"formation_energy_eV_per_atom": -2.841, "energy_above_hull_meV_per_atom": 21, "cohesive_energy_eV_per_atom": 5.0, "band_gap_eV": 2.36, "gap_is_direct": false, "least_direct_gap_eV": 2.76, "density_g_per_cm3": 2.98, "volume_Å3_per_atom": 14.85, "magnetic_order": "none", "dimensions_of_bonding": 3, "is_polar": false, "nearest_neighbours_Å": {"V–O": 1.6, "V–F": 1.84, "K–F": 2.6}, "neighbours": {"K": "5 F (2 at 2.60, 1 at 2.61 and 2 at 2.68 Å) and 3 O (1 at 2.74 and 2 at 3.10 Å) [1 more O at 3.36 Å]", "V": "4 O (1 at 1.60, 2 at 1.84 and 1 at 2.41 Å) and 2 F at 1.84 and 1.88 Å [VO₄F₂ octahedron, uneven bonds, angles 75 to 105°]", "O1": "1 V at 1.60 Å and 3 K (1 at 2.74 and 2 at 3.10 Å)", "O2": "3 V (2 at 1.84 and 1 at 2.41 Å, the nearest two 150° apart)", "F1": "1 V at 1.88 Å and 3 K (1 at 2.61 and 2 at 2.68 Å)", "F2": "1 V at 1.84 Å and 2 K at 2.60 Å"}, "shortest_distances_of_other_pairs_Å": {"V–V": 3.39, "K–K": 3.55, "K–V": 3.57}, "lowest_mixture_of_other_formulas": [{"formula": "KVOF4", "space_group": "P2_1/c", "share_of_atoms": 0.424, "formation_energy_eV_per_atom": -3.058, "structure_is_from": "the Materials Project"}, {"formula": "K3V5O14", "space_group": "P31m", "share_of_atoms": 0.333, "formation_energy_eV_per_atom": -2.544, "structure_is_from": "the Materials Project"}, {"formula": "K2VO2F3", "space_group": "Pnma", "share_of_atoms": 0.242, "formation_energy_eV_per_atom": -2.918, "structure_is_from": "the Materials Project"}], "energy_above_that_mixture_meV_per_atom": 12}, "notes_on_the_results": {"notes": ["Through its 4 O and 2 F, V shares edges with 2 V, and corners with 2 V (V–O–V 150°). That count leaves out K.", "The crystal lies 21 meV per atom above another structure of this formula, one from our own calculations in space group P2_1. That structure has a formation energy of −2.862 eV per atom and 14.4 Å³ per atom, and is listed with 12 atoms in its primitive cell. On its own mesh of k-points, that structure's gap is 2.2 eV in r²SCAN.", "No moments survive from a start with parallel spins.", "The band gap is indirect, from a point near k = (0, 0.31, 0.48) to the zone-boundary point k = (0.5, 0, 0). The least direct gap lies at the zone-boundary point k = (0.5, 0, −0.5). Here k is in the reciprocal axes of the conventional cell."]}, "run_times": {"relaxation_and_ground_state": ["r²SCAN single point, 2 runs (12 atoms): 14 s (48 k-points, spin-polarised) and 34 s (210 k-points) on 4 vCPUs (Intel Xeon).", "r²SCAN relaxation (12 atoms, 48 k-points, 7 steps): 26 s on 4 vCPUs (Intel Xeon).", "r²SCAN single point with band energies (12 atoms, 48 k-points, bands at 126 k-points): 14 s on 16 vCPUs (Intel Xeon).", "r²SCAN single point with band energies (12 atoms, 48 k-points, bands at 80 k-points): 10 s on 4 vCPUs (Intel Xeon).", "Together these used 9.3 vCPU-minutes."]}}